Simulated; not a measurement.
{"formula": "RbNaS", "space_group": "P4/nmm", "property": "electric field gradients and quadrupole couplings", "method": {"name": "r²SCAN+rVV10", "program": "dft", "known_error": "In our tests on 74 crystals, 83 quadrupole couplings of various elements lay typically 10% from the measured ones, and within 25% four times in five, though small ones can be far off."}, "notes": ["The gradients are for atoms at rest. Vzz is the tensor's principal value of largest size. A coupling is the size of eQVzz/h, for the isotope's tabulated quadrupole moment Q (Stone, IAEA, INDC(NDS)-0833, 2021).", "The remaining notes are on the crystal's structure and ground state.", "The gap in r²SCAN+rVV10 is typically 20 to 30% too narrow, by our tests."], "caution": "The crystal's structure or ground state is in some doubt; see the notes after the results.", "structure": {"origin_choice": 2, "cell": {"a": 4.664, "c": 7.508}, "sites": [["Rb", "2c", 0.25, 0.25, 0.3509], ["Na", "2a", 0.75, 0.25, 0], ["S", "2c", 0.25, 0.25, 0.7943]], "relaxed_in": "r²SCAN+rVV10", "starting_structure": "a measured one from the Crystallography Open Database"}, "values": {"sites": {"Rb": {"Vzz_1e21_V_per_m2": 0.98, "asymmetry": 0.0, "isotope": "87Rb", "quadrupole_coupling_size_MHz": 3.17, "highest_NQR_line_MHz": 1.59}, "Na": {"Vzz_1e21_V_per_m2": 0.26, "asymmetry": 0.0, "Vzz_axis": "along c", "isotope": "23Na", "quadrupole_coupling_size_MHz": 0.664, "highest_NQR_line_MHz": 0.332}, "S": {"Vzz_1e21_V_per_m2": 0.55, "asymmetry": 0.0, "isotope": "33S", "quadrupole_coupling_size_MHz": 0.925, "highest_NQR_line_MHz": 0.462}}}, "ground_state": {"method": "r²SCAN+rVV10", "program": "dft", "energy_above_hull_meV_per_atom": 0, "magnetic_order": "none"}, "notes_on_the_results": {"notes": ["The remaining notes are on the crystal's structure and ground state.", "Learned potentials relaxed some other structures of this formula and put them higher, and DFT didn't calculate them, so one may still be lower."]}, "run_times": {"this_property": ["r²SCAN+rVV10 single point with electric field gradients (6 atoms, 256 k-points): 6 s on 4 vCPUs (AMD EPYC)."]}}